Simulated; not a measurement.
{"formula": "BiP4O12", "space_group": "C2/c", "property": "band gap and magnetic moments under pressure", "method": {"name": "r²SCAN, from cells of slightly less and more volume with the shape and atoms relaxed, at 0 K", "program": "dft", "known_error": "In our tests of r²SCAN on nine mostly stiff crystals without moments, the gap's dE/d ln V was on average 1.0 eV from the measured one and its dE/dP 7 meV per GPa, though a soft crystal's error per GPa can be many times that, and those tests say nothing of a magnet's slopes."}, "notes": ["The slopes leave out spin–orbit coupling, which can change them.", "The remaining notes are on the crystal's structure and ground state.", "r²SCAN can choose the wrong magnetic order, or give one to a crystal that really has none."], "caution": "Some of these results are doubtful; see the notes after them.", "values": {"gap_slope_with_pressure_meV_per_GPa": 19.7, "gap_slope_with_log_volume_eV": -0.81, "least_direct_gap_slope_with_log_volume_eV": -3.74, "log_moment_slope_with_log_volume": 0.06, "hydrostatic_bulk_modulus_GPa": 41.1}, "structure": {"cell": {"a": 16.011, "b": 7.117, "c": 9.341, "beta": 124.94}, "sites": [["Bi", "4e", 0, 0.2095, 0.25], ["P", "8f", 0.1399, 0.4725, 0.1224], ["P", "8f", 0.1452, 0.1319, 0.6901], ["O", "8f", 0.0647, 0.4871, 0.4332], ["O", "8f", 0.0617, 0.0576, 0.6989], ["O", "8f", 0.1234, 0.3037, 0.1996], ["O", "8f", 0.1373, 0.1111, 0.5223], ["O", "8f", 0.1569, 0.3501, 0.7403], ["O", "8f", 0.2487, 0.4491, 0.1534]], "relaxed_in": "r²SCAN", "starting_structure": "a calculated one from the Materials Project"}, "ground_state": {"method": "r²SCAN", "program": "dft", "energy_above_hull_meV_per_atom": 58, "band_gap_eV": 0.13, "band_gap_with_spin_orbit_eV": 0.14, "magnetic_order": "ferromagnetic", "kind_of_order_is_decided_in_this_method": false}, "notes_on_the_results": {"notes": ["With 1% less and more volume (steps of 0.01 in ln V), and the shape and atoms relaxed, in the same magnetic order, the pressure changes by +0.42 and −0.40 GPa, which is a bulk modulus of 41.1 GPa. Each 1% of volume changes a by 0.29%, b by 0.29% and c by 0.46%, and the angles too.", "The r²SCAN gap changes by +8 meV when squeezed and by −8 meV when stretched, so dE/d ln V is −0.81 eV and dE/dP is 19.7 meV per GPa.", "The least direct gap changes by +37 meV when squeezed and by −38 meV when stretched, so its dE/d ln V is −3.74 eV and its dE/dP is 90.9 meV per GPa.", "The integral of the spin density's size, which is 0.06 μB per atom, changes by −0.06% when squeezed and by +0.06% when stretched, so d ln m/d ln V is 0.06. The net moment doesn't change.", "A slope of under 1 eV in the volume is within the method's error, so even its sign is unsure.", "The remaining notes are on the crystal's structure and ground state.", "Learned potentials relaxed some other structures of this formula and put them higher, and DFT didn't calculate them, so one may still be lower.", "The magnetic order is undecided, since a rougher run with opposed spins, which are slight within the atomic spheres, ended near or below parallel spins and wasn't followed up.", "In r²SCAN, a gap as narrow as this crystal's is often half the real one, or less.", "By the formula's charges, its Bi has a partly filled s shell, so in the real crystal those ions may split into two valences, and have no moments. In our tests the lowest forms of BaBiO₃, SrBiO₃ and BiO₂ had two Bi sites and no moments."]}, "run_times": {"this_property": ["r²SCAN relaxation in a fixed cell, 7 runs (34 atoms, 96 k-points, spin-polarised): from 63 s (2 steps) to 3.0 min (6 steps) on 16 vCPUs (Intel Xeon), summing to 14 min.", "r²SCAN single point with band energies, 3 runs (34 atoms, 96 k-points, bands at 81 k-points, spin-polarised): 46 to 79 s each on 16 vCPUs, summing to 3.3 min.", "Together these used 4.5 vCPU-hours."]}}